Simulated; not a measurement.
{"formula": "MgHg3Te4", "space_group": "P-43m", "property": "electronic permittivity and Born charges", "method": {"name": "HSE06 perturbation theory, with the ions held, on the structure from r²SCAN+rVV10", "program": "dft", "known_error": "In our tests of HSE06 on 19 crystals without moments, the electronic permittivity was typically 2% from the measured one, and at worst 35% too low."}, "notes": ["The structure's stability wasn't tested in HSE06.", "The remaining notes are on the crystal's structure and ground state.", "The ground state's two gaps alone don't show whether spin–orbit coupling has inverted the bands.", "With spin–orbit coupling a gap in r²SCAN+rVV10 is usually too narrow, unless the bands are inverted, so it needn't be nearer the real one than the gap without."], "caution": "Some of these results are doubtful; see the notes after them.", "structure": {"cell": {"a": 6.504}, "sites": [["Mg", "1a", 0, 0, 0], ["Hg", "3c", 0, 0.5, 0.5], ["Te", "4e", 0.2473, 0.2473, 0.2473]], "relaxed_in": "r²SCAN+rVV10", "starting_structure": "a calculated one, made by putting other elements into a structure from the Materials Project or the Crystallography Open Database and relaxing it with the learned potential PET-OMat"}, "values": {"electronic_permittivity": null, "refractive_index": null, "principal_refractive_indices": null, "birefringence": null, "reflectance_below_the_gap": null, "electronic_polarisability_Å3_per_formula_unit": null, "electronic_permittivity_tensor": null, "born_charges_e": null}, "ground_state": {"method": "r²SCAN+rVV10", "program": "dft", "energy_above_hull_meV_per_atom": 13, "magnetic_order": "none"}, "notes_on_the_results": {"notes": ["The numbers that follow are only as calculated, and are too unsure to count as results. The response to a field didn't converge with the k-points of our usual mesh, nor with those of a finer one. The DFT code puts the error of ε∞ at 2.7.", "Electronic permittivity ε∞, with the ions held: 9.20. Well below the gap and above the vibrations, the mean gives a refractive index of 3.034.", "Born charges in e, as means over directions: Mg +1.80, Hg +2.79, Te −2.54.", "Where the gap without exact exchange is narrow or closed, as it is here, HSE06's electronic permittivity can be far off.", "Spin–orbit coupling more than halves the gap in r²SCAN+rVV10, so these values, which leave it out, may be far off.", "The remaining notes are on the crystal's structure and ground state.", "In r²SCAN+rVV10, a gap as narrow as this crystal's is often half the real one, or less."]}, "run_times": {"this_property": ["HSE06 single point (8 atoms, 32 k-points): 18 s on 16 vCPUs (AMD EPYC).", "HSE06 DFPT permittivity and Born charges with their ground state, 2 runs (8 atoms, 2×2×2 k-mesh for the exact exchange in that response): 10 min (32 k-points, 144-point k-mesh for the field's response in a reduced basis) and 16 min (108 k-points, 384-point k-mesh for the field's response in a reduced basis) on 32 vCPUs.", "Together these used 14 vCPU-hours."]}}